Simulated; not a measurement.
{"formula": "Cu5PdCl12", "space_group": "P-1", "property": "relaxed structure and formation energy", "method": {"name": "r²SCAN+rVV10", "program": "dft", "known_error": "On crystals of molecules or chains in our tests, it missed measured formation enthalpies by 0.07 eV per atom and volumes by 3% on average. Its competing phases and elements may have used any of our builds. Put on one zero, their energies agreed within 0.13 meV per atom in nine of ten, but about one magnetic run in fifty ended in another state."}, "notes": ["The hull is built from a list of measured and predicted phases of these elements, in the same method. Most of those were relaxed by a learned potential and then loosely by DFT, which in a few left the potential's cell as it was.", "In our tests the cohesive energies of 22 transition metals missed by 0.4 eV per atom on average, and a compound carries its elements' errors in proportion.", "A label such as Cu1 counts that element's sites, in the structure's order.", "The formation energy is relative to fcc Cu, fcc Pd (ferromagnetic in r²SCAN+rVV10, unlike the real metal; the moments lower that metal by about 10 meV per Pd atom) and Cl₂ molecules.", "Our list of phases has no other structure of this formula, so none was compared.", "r²SCAN binds monovalent Cu in halides too weakly against divalent Cu and the metal, by 0.3 to 0.5 eV for each Cu atom in our tests against measurement. So it makes the real CuCl, CuBr and CuI unstable, and halides with less Cu too stable.", "A non-collinear magnetic order, of which none was calculated, may be lower.", "Without a U, the gap in r²SCAN+rVV10 of a compound with moments on an open d shell can be several times too narrow.", "r²SCAN+rVV10 can choose the wrong magnetic order, or give one to a crystal that really has none."], "structure": {"cell": {"a": 6.036, "b": 6.035, "c": 11.569, "alpha": 80.32, "beta": 86.27, "gamma": 69.64}, "sites": [["Cu", "1a", 0, 0, 0], ["Cu", "2i", 0.3323, 0.3333, 0.0004], ["Cu", "2i", 0.3364, 0.8364, 0.4999], ["Pd", "1g", 0, 0.5, 0.5], ["Cl", "2i", 0.0477, 0.2467, 0.1186], ["Cl", "2i", 0.0584, 0.8218, 0.3796], ["Cl", "2i", 0.2818, 0.5186, 0.6204], ["Cl", "2i", 0.2849, 0.0883, 0.8825], ["Cl", "2i", 0.3809, 0.5807, 0.1176], ["Cl", "2i", 0.4169, 0.1256, 0.3722]], "relaxed_in": "r²SCAN+rVV10", "before_relaxation": {"source": "a calculated one from the Alexandria database", "space_group": "P-1", "cell": {"a": 6.354, "b": 6.358, "c": 12.38, "alpha": 81.64, "beta": 85.45, "gamma": 76.17}, "sites": [["Cu", "1a", 0, 0, 0], ["Cu", "2i", 0.3334, 0.3334, 0.0002], ["Cu", "2i", 0.3366, 0.8354, 0.4998], ["Pd", "1g", 0, 0.5, 0.5], ["Cl", "2i", 0.0572, 0.2371, 0.1103], ["Cl", "2i", 0.0812, 0.7998, 0.388], ["Cl", "2i", 0.2614, 0.5407, 0.6116], ["Cl", "2i", 0.276, 0.0964, 0.8901], ["Cl", "2i", 0.3905, 0.5708, 0.1101], ["Cl", "2i", 0.433, 0.1085, 0.3821]]}}, "values": {"formation_energy_eV_per_atom": -0.78, "energy_above_hull_meV_per_atom": 9, "cohesive_energy_eV_per_atom": 3.05, "band_gap_eV": 0.69, "density_g_per_cm3": 3.62, "volume_Å3_per_atom": 21.64, "magnetic_order": "antiferromagnetic", "kind_of_order_is_decided_in_this_method": true, "net_moment_μB_per_formula_unit": 0.0, "dimensions_of_bonding": 1, "is_polar": false, "nearest_neighbours_Å": {"Cu–Cl": 2.26, "Pd–Cl": 2.31}, "neighbours": {"Cu1, Cu2 and Cu3": "6 Cl (4 at 2.26 to 2.28 and 2 at 2.96 to 3.00 Å)", "Pd": "6 Cl (4 at 2.31 and 2 at 3.21 Å) [PdCl₄ square, angles 86 to 94°]", "Cl1, Cl4 and Cl5": "3 Cu (2 at 2.27 to 2.28 and 1 at 2.96 to 2.97 Å, the nearest two 93° apart)", "Cl2 and Cl3": "2 Cu (1 at 2.28 and 1 at 3.00 Å) and 1 Pd at 2.31 Å", "Cl6": "2 Cu at 2.26 Å (92° apart) and 1 Pd at 3.21 Å"}, "shortest_distances_of_other_pairs_Å": {"Cu–Cu": 3.24, "Cu–Pd": 3.33}, "lowest_mixture_of_other_formulas": [{"formula": "CuCl2", "space_group": "C2/m", "share_of_atoms": 0.833, "formation_energy_eV_per_atom": -0.804, "structure_is_from": "the Materials Project"}, {"formula": "PdCl2", "space_group": "P2_1/c", "share_of_atoms": 0.167, "formation_energy_eV_per_atom": -0.712, "structure_is_from": "the Materials Project"}], "energy_above_that_mixture_meV_per_atom": 9}, "notes_on_the_results": {"notes": ["DFT reaches this structure both by itself and after a learned potential has taken the relaxation's first steps. No distortion of lower symmetry was looked for, except any that an order of spins or orbitals brings, so the crystal may be unstable against one.", "Through their 6 Cl, Cu1 and Cu2 each share edges with 6 Cu. Through its 6 Cl, Cu3 shares edges with 3 Cu and 3 Pd. Through its 6 Cl, Pd shares edges with 6 Cu.", "The strongest bonds, judged by their lengths, form chains, and the shortest contact between those is Cu–Cl at 2.96 Å.", "The relaxed crystal is itself among the listed phases, one from Alexandria.", "Whether the band gap is direct is left open, since the calculated cell, of 36 atoms, is nearly 6 copies of a smaller one, whose bands it folds together."]}, "run_times": {"relaxation_and_ground_state": ["The learned potential PET-MAD, first guess at the structure, which DFT may not use (18 atoms): 12 s on 4 vCPUs (Intel Xeon).", "r²SCAN+rVV10 single point, 54 runs: from 5 s (18 atoms, 32 k-points, spin-polarised, light settings) to 56 s (36 atoms, 25 k-points, spin-polarised, light settings) on 16 vCPUs, summing to 18 min.", "r²SCAN+rVV10 relaxation, 5 runs (spin-polarised): from 11 s (18 atoms, 24 k-points, 2 steps) to 66 s (18 atoms, 48 k-points, 7 steps) on 16 vCPUs, summing to 3.5 min.", "r²SCAN+rVV10 single point with band energies, 2 runs (36 atoms, 54 k-points, spin-polarised): 44 s (bands at 36 k-points) and 3.0 min (bands at 108 k-points) on 16 vCPUs.", "Together these used 6.6 vCPU-hours."]}}